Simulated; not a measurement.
{"formula": "NaTlCaBr4", "space_group": "Imma", "property": "electric field gradients and quadrupole couplings", "method": {"name": "r²SCAN+rVV10", "program": "dft", "known_error": "In our tests on 74 crystals, 83 quadrupole couplings of various elements lay typically 10% from the measured ones, and within 25% four times in five, though small ones can be far off."}, "notes": ["The gradients are for atoms at rest. Vzz is the tensor's principal value of largest size. A coupling is the size of eQVzz/h, for the isotope's tabulated quadrupole moment Q (Stone, IAEA, INDC(NDS)-0833, 2021). A site's number counts its element's sites in the structure's order.", "Spin–orbit coupling is left out, which can move the gradients at and beside Tl. In our tests it moved some heavy elements' by next to nothing, and Bi's in Bi₂Se₃ by over half.", "We haven't compared a gradient at Tl with measurement, so the known error doesn't cover it.", "The remaining notes are on the crystal's structure and ground state.", "Without spin–orbit coupling, the gap in r²SCAN+rVV10 of a halide of Tl or Pb is typically about 10% too narrow.", "With spin–orbit coupling a gap in r²SCAN+rVV10 is usually too narrow, so it needn't be nearer the real one than the gap without."], "caution": "Some of these results are doubtful; see the notes after them.", "structure": {"cell": {"a": 8.833, "b": 10.134, "c": 10.429}, "sites": [["Na", "4a", 0, 0, 0], ["Tl", "4e", 0, 0.25, 0.6934], ["Ca", "4c", 0.25, 0.25, 0.25], ["Br", "8h", 0, 0.0637, 0.2718], ["Br", "8i", 0.2067, 0.25, -0.0216]], "relaxed_in": "r²SCAN+rVV10", "starting_structure": "a calculated one from the Alexandria database"}, "values": {"sites": {"Na": {"Vzz_1e21_V_per_m2": -0.64, "asymmetry": 0.85, "isotope": "23Na", "quadrupole_coupling_size_MHz": 1.61, "highest_NQR_line_MHz": 0.9}, "Tl": {"Vzz_1e21_V_per_m2": 3.03, "asymmetry": 0.48}, "Ca": {"Vzz_1e21_V_per_m2": 1.39, "asymmetry": 0.52, "isotope": "43Ca", "quadrupole_coupling_size_MHz": 1.37, "highest_NQR_line_MHz": 0.286}, "Br1": {"Vzz_1e21_V_per_m2": -5.2, "asymmetry": 0.24, "Vzz_axis": "along c", "isotope": "79Br", "quadrupole_coupling_size_MHz": 38.8, "highest_NQR_line_MHz": 19.6}, "Br2": {"Vzz_1e21_V_per_m2": 4.78, "asymmetry": 0.56, "Vzz_axis": "at 12° to its shortest bond (to Ca)", "isotope": "79Br", "quadrupole_coupling_size_MHz": 35.7, "highest_NQR_line_MHz": 18.7}}}, "ground_state": {"method": "r²SCAN+rVV10", "program": "dft", "energy_above_hull_meV_per_atom": 61, "magnetic_order": "none"}, "notes_on_the_results": {"notes": ["By Löwdin's projections, Br1's p orbital along the axis of Vzz holds 1.89 electrons, and the two across it 1.82 each on average; Br2's p orbital along the axis of Vzz holds 1.80 electrons, and the two across it 1.87 each on average. These counts move charge from anions to cations, so they compare only between sites with like neighbours, and to about 0.03 electron. In our tests an imbalance of under 0.2 electron followed the gradient poorly.", "Where the asymmetry is near 1, Vzz's sign and axis say little.", "The remaining notes are on the crystal's structure and ground state.", "The crystal's relaxation moved far from the starting structure."]}, "run_times": {"this_property": ["r²SCAN+rVV10 single point with electric field gradients (14 atoms, 96 k-points): 13 s on 16 vCPUs (Intel Xeon).", "r²SCAN+rVV10 single point (14 atoms, 96 k-points): 13 s on 16 vCPUs (Intel Xeon).", "Together these used 6.9 vCPU-minutes."]}}